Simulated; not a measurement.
{"formula": "V2MnCo3Ga2", "space_group": "Pn-3m", "property": "magnetocrystalline anisotropy and orbital moments", "method": {"name": "r²SCAN with spin–orbit coupling, by second variation with a local stand-in for r²SCAN's exchange–correlation kernel in the spins' response", "program": "dft", "known_error": "We haven't tested its orbital moments against measurements."}, "notes": ["In the calculated order, spins are opposed in all of the Mn–V pairs at 2.49 Å and in none of the Co–Co pairs at 2.87 Å. The real crystal's pattern can be another.", "Orbital moments are means over a site's atoms, within atomic spheres, in second variation, and positive where parallel to the atom's spin.", "The finest k-mesh has 256 points, with 111 empty bands and a smearing of 0.1 eV.", "The remaining notes are on the crystal's structure and ground state.", "r²SCAN puts the magnetic metals Cr, Fe and Co too low in energy beside many of their compounds, so one that has been made can seem unstable, most of all where that element is among its competing phases.", "r²SCAN can give a metal moments that are too large, or that the real one lacks, and can choose the wrong order."], "values": {"anisotropy_constant_MJ_per_m3": null, "spin_magnetisation_T": 0.25, "orbital_moments_μB": {"spins along a": {"Mn": 0.018, "Co": 0.026}}}, "structure": {"origin_choice": 2, "cell": {"a": 5.748}, "sites": [["V", "4b", 0, 0, 0], ["Mn", "2a", 0.25, 0.25, 0.25], ["Co", "6d", 0.25, 0.75, 0.75], ["Ga", "4c", 0.5, 0.5, 0.5]], "relaxed_in": "r²SCAN", "starting_structure": "a calculated one from the Materials Project"}, "ground_state": {"method": "r²SCAN", "program": "dft", "energy_above_hull_meV_per_atom": 39, "magnetic_order": "ferrimagnetic"}, "notes_on_the_results": {"notes": ["Spin–orbit coupling is added to the collinear state by second variation. In r²SCAN the spin moments within atomic spheres are V 0.55, Mn −2.17, Co 1.10 μB.", "The crystal and its order are cubic, so to second order in the coupling no direction is favoured. The fourth-order constant that is left isn't calculated. In a metal it is usually some hundredths of a MJ/m³, but can be much more where an atom has a large orbital moment."]}, "run_times": {"this_property": ["r²SCAN single point with force-theorem magnetic anisotropy (16 atoms, 256 k-points, spin-polarised): 38 s on 16 vCPUs (AMD EPYC)."]}}